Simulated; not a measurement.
{"formula": "Cd2Sn2AsP3", "space_group": "C2", "property": "quasiparticle band gap", "method": {"name": "G₀W₀ from r²SCAN, without phonons or spin–orbit coupling, but for the values that name the coupling", "program": "dft", "known_error": "In our tests on 16 semiconductors with heavy atoms, none an oxide, G₀W₀ from r²SCAN missed the measured band gap by 0.2 eV on average without spin–orbit coupling, and by 0.13 with it."}, "notes": ["For the gap with spin–orbit coupling, each band edge is moved as the coupling moves it in r²SCAN.", "The DFT code gives the quasiparticle levels, and our own scripts extrapolate them in plane waves and k-points and interpolate them onto a denser mesh of k-points."], "structure": {"cell": {"a": 13.079, "b": 5.939, "c": 5.977, "beta": 116.97}, "sites": [["Cd", "4c", 0.1297, 0, 0.8697], ["Sn", "4c", 0.1256, 0.511, 0.3785], ["As", "2a", 0, 0.2561, 0], ["P", "2b", 0, 0.751, 0.5], ["P", "4c", 0.2505, 0.2596, 0.7409]], "relaxed_in": "r²SCAN+rVV10", "starting_structure": "a calculated one from the Open Quantum Materials Database"}, "values": {"band_gap_eV": 0.93, "gap_type": "direct", "valence_top_at": "Γ", "conduction_bottom_at": "Γ", "least_direct_gap_eV": 0.93, "numerical_error_eV": 0.07, "quasiparticle_weight_at_valence_top": 0.75, "quasiparticle_weight_at_conduction_bottom": 0.76, "gap_between_the_same_states_in_r²SCAN_eV": 0.62, "gap_between_the_same_states_with_bare_exchange_eV": 5.5, "band_gap_with_spin_orbit_eV": 0.91, "least_direct_gap_with_spin_orbit_eV": 0.91}, "ground_state": {"method": "r²SCAN+rVV10", "program": "dft", "energy_above_hull_meV_per_atom": 2, "band_gap_eV": 0.6, "band_gap_with_spin_orbit_eV": 0.58, "magnetic_order": "none"}, "notes_on_the_results": {"notes": ["G₀W₀ starts from r²SCAN without rVV10, whose gap on this structure is 0.62 eV.", "On 75 k-points, with the screening and the empty bands cut off at 100 eV, G₀W₀'s gap is an unconverged 0.91 eV. Extrapolating the mesh, from 32 and 75 points, changes that by +0.05 eV. Extrapolating the basis, by runs with harder PAW files and cutoffs of up to 260 eV on a coarser mesh, and by a remainder that is fitted to higher cutoffs in small cells, changes it by −0.03 eV. The numerical error is about ±0.07 eV, mostly from the basis.", "Spin–orbit coupling changes r²SCAN's gap by under 0.02 eV."]}, "run_times": {"this_property": ["G₀W₀@r²SCAN quasiparticle energies with their ground state, 3 runs (8 atoms): from 16 s (32 k-points, 519 bands, 100 eV screening cutoff) to 47 s (75 k-points, 519 bands, 100 eV screening cutoff) on 16 vCPUs (AMD EPYC), summing to 82 s.", "G₀W₀@r²SCAN quasiparticle energies with their ground state, 3 runs (8 atoms, 4 k-points): from 25 s (519 bands, 100 eV screening cutoff) to 61 s (1,053 bands, 165 eV screening cutoff) on 4 vCPUs (Intel Xeon), summing to 2.0 min.", "r²SCAN+rVV10 single point with band energies (8 atoms, 128 k-points, bands at 33 k-points): 12 s on 4 vCPUs (AMD EPYC 9R45).", "r²SCAN single point, 2 runs (8 atoms): 12 s (48 k-points) and 27 s (200 k-points) on 4 vCPUs.", "r²SCAN single point with band energies, 2 runs (8 atoms, 128 k-points): 17 s (bands at 5 k-points) and 34 s (bands at 194 k-points) on 4 vCPUs (Intel Xeon 6975P-C).", "r²SCAN+SOC single point with band energies (8 atoms, 75 k-points, with a search for the band edges over many further k-points): 13 s on 16 vCPUs (AMD EPYC).", "Together these used 40 vCPU-minutes."]}}